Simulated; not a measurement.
{"formula": "SrCaPdO3", "space_group": "Imm2", "property": "effective masses", "method": {"name": "r²SCAN without spin–orbit coupling or phonons, as the bare bands' conductivity masses, averaged over each edge's carriers at 300 K", "program": "The DFT code and BoltzTraP2 26.3.1"}, "notes": ["A carrier's mass is the harmonic mean over directions.", "The distance to the next band is the least at one k-point, among the states within 0.1 eV of the edge.", "Values are capped at 50 mₑ. A heavier mass is only rough, and the interpolation's noise can make it far too light.", "Coordinates of k are in the reciprocal axes of the conventional cell."], "caution": "Some of these results are doubtful; see the notes after them.", "structure": {"cell": {"a": 3.411, "b": 3.954, "c": 12.533}, "sites": [["Sr", "2a", 0, 0, 0], ["Ca", "2a", 0, 0, 0.2967], ["Pd", "2a", 0, 0, 0.6473], ["O", "2a", 0, 0, 0.4823], ["O", "2a", 0, 0, 0.8085], ["O", "2b", 0, 0.5, 0.6619]], "relaxed_in": "r²SCAN", "starting_structure": "a calculated one, made by putting other elements into a structure from the Materials Project or the Crystallography Open Database and relaxing it with the learned potential PET-OMat"}, "values": {"electron_mass_mₑ": 0.51, "electron_masses_by_direction_mₑ": {"along b": 0.18, "along c": 3.4, "along a": 7.0}, "electron_density_of_states_mass_mₑ": 1.5, "effective_density_of_conduction_states_at_300_K_per_cm3": 4.6e+19, "conduction_bottom_at": "Γ", "distance_to_the_next_conduction_band_eV": 2.87, "hole_mass_mₑ": 1.7, "hole_masses_by_direction_mₑ": {"along b": 0.63, "along a": 5.9, "along c": "over 50"}, "hole_density_of_states_mass_mₑ": 5.3, "effective_density_of_valence_states_at_300_K_per_cm3": 3.1e+20, "valence_top_at": "zone-boundary point k = (0, 0.5, 0.5)", "distance_to_the_next_valence_band_eV": 0.3}, "ground_state": {"method": "r²SCAN", "program": "dft", "energy_above_hull_meV_per_atom": 38, "magnetic_order": "none"}, "notes_on_the_results": {"notes": ["Holes, whose edge lies at the zone-boundary point k = (0, 0.5, 0.5): 0.63 mₑ along b, 5.93 along a and 500 along c, with a harmonic mean of 1.70. Their density-of-states mass, with all bands and valleys, is 5.29 mₑ. At the edge's own wavevector, the next band lies 0.52 eV lower. Among the states within 0.1 eV of the edge, that vertical distance falls to about 0.30 eV.", "The gap of these bands, 0.69 eV, is well under HSE06's with spin–orbit coupling, 2.15, so a light band's mass is probably too light.", "The remaining notes are on the crystal's structure and ground state.", "In our tests on compounds of Rh, Ir, Pd, Pt or Au with oxygen or a halogen, so narrow a gap in r²SCAN was typically 45 to 65% narrower than HSE06's, which may itself be too wide."], "on_the_method": {"known_error": "These bands' gap is far from HSE06's, which our tests don't cover, and a light band's mass can then be off by a factor of two or more."}}, "run_times": {"this_property": ["r²SCAN single point with band energies, 5 runs (6 atoms, 243 k-points): from 12 s (bands at 110 k-points) to 23 s (bands at 251 k-points) on 4 vCPUs (AMD EPYC), summing to 85 s.", "BoltzTraP2, band interpolation and Boltzmann transport (6 atoms, 4 bands, 611 irreducible k-points): 8 s on 4 vCPUs (AMD EPYC).", "Together these used 6.2 vCPU-minutes."]}}